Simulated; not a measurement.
{"formula": "Tl2PuSnSe4", "space_group": "P2/m", "property": "plasma frequency and Fermi velocity", "method": {"name": "r²SCAN+rVV10", "program": "The DFT code and BoltzTraP2 26.3.1", "known_error": "In our tests on 28 metals, its plasma frequencies missed the measured ones by 13% in the median and were mostly too high, most of all in the magnets Fe and FeSn, at 1.7 and 2.6 times the measured."}, "notes": ["BoltzTraP2 interpolated the bands from 962 irreducible k-points. The sums over the Fermi surface are at 300 K, without spin–orbit coupling. The plasma frequency is Drude's, unscreened. All electrons are taken to have one mean free path λ, which isn't calculated. Correlations that make electrons heavier are left out.", "In reality an actinide's 5f bands are much changed by spin–orbit coupling and by correlation, which are left out, so these figures are only a rough guide wherever those bands reach the Fermi level.", "These are the figures of the magnetic order that is given, and can change much with that order.", "The remaining notes are on the crystal's structure and ground state.", "A partly filled 5f shell has several states in r²SCAN, and a calculation can end in one that is up to 0.1 eV per atom above the lowest, with another gap and another ranking of the magnetic orders.", "r²SCAN puts the filled 5f levels of plutonium too high and the empty ones too low, which can close a gap.", "r²SCAN+rVV10 can give a metal moments that are too large, or that the real one lacks, and can choose the wrong order."], "caution": "The crystal's structure or ground state is in some doubt; see the notes after the results.", "structure": {"cell": {"a": 7.412, "b": 4.183, "c": 7.856, "beta": 107.67}, "sites": [["Tl", "1a", 0, 0, 0], ["Tl", "1e", 0.5, 0.5, 0], ["Pu", "1f", 0, 0.5, 0.5], ["Sn", "1g", 0.5, 0, 0.5], ["Se", "2m", 0.2307, 0, 0.7073], ["Se", "2n", 0.2525, 0.5, 0.2892]], "relaxed_in": "r²SCAN+rVV10", "starting_structure": "a calculated one from the Alexandria database"}, "values": {"plasma_frequency_eV": 0.7, "rms_fermi_velocity_1e5_m_per_s": 1.23, "resistivity_times_mean_free_path_1e-16_ohm_m2": 177, "lowest_plasma_frequency_eV": 0.48, "highest_plasma_frequency_eV": 0.8, "resistivity_times_mean_free_path_along_best_axis_1e-16_ohm_m2": 151, "resistivity_times_mean_free_path_along_worst_axis_1e-16_ohm_m2": 267}, "ground_state": {"method": "r²SCAN+rVV10", "program": "dft", "energy_above_hull_meV_per_atom": 28, "magnetic_order": "antiferromagnetic"}, "notes_on_the_results": {"notes": ["The plasma frequency is 0.80 eV along b, 0.77 at 7° from [101] and 0.48 at 4° from [10−1], with a root mean square of 0.70. On their own k-mesh, these sums have 0.36 states per eV and atom at the Fermi level.", "The resistivity times λ is 151 × 10⁻¹⁶ Ω m² at 15° from the normal to the bc plane, 153 along b and 267 at 15° from c, with a harmonic mean of 177.", "The remaining notes are on the crystal's structure and ground state.", "The ground state's moments on plutonium are the spins alone, without the orbital moments that spin–orbit coupling brings. The real moments on plutonium, and their order, may be quite different, or they may vanish."]}, "run_times": {"this_property": ["r²SCAN+rVV10 single point with band energies, 8 runs (16 atoms, 196 k-points, spin-polarised): from 4.0 min (bands at 55 k-points) to 14 min (bands at 481 k-points) on 16 vCPUs (Intel Xeon), summing to 66 min.", "BoltzTraP2, band interpolation and Boltzmann transport, 4 runs (16 atoms, 12 bands): from 3 s (368 irreducible k-points) to 8 s (962 irreducible k-points) on 4 vCPUs, summing to 19 s.", "Together these used 18 vCPU-hours."]}}